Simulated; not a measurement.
{"title": "Diffusion of B through Mo₃Al, as an interstitial", "series": ["B in intermetallic compounds, between the sites", "Light impurities in Mo₃Al, between the sites"], "method": "Plane-wave PAW DFT in VASP 6.6.1, in a neutral periodic cell of the ideal crystal, of fixed size, with no spin–orbit coupling. The supercells have no spin, though PBEsol tested the guest's main structures for a moment. The learned potentials PET-MAD-S 1.6 and PET-OMat-S 1.0 proposed structures and shaped the optimiser's steps, and give none of the values. r²SCAN relaxed them with quicker settings: a coarse 2×2×2 k-mesh, a smearing of 0.2 eV, a cutoff of 400 eV, and softer PAW datasets, some with fewer semicore shells. Those also gave the guest's force constants, by central differences with the host held still. Its final energies are single points at 500 eV, with the recommended or harder datasets, on a 4×4×4 mesh in the coarse mesh's density (Harris's energy), extrapolated from a smearing of 0.1 eV to none. For those each structure was given any symmetry that it had within 0.1 Å, and stretched to those datasets' lattice, which was relaxed at 800 eV. r²SCAN+rVV10, PBEsol and RPBE gave single points at those structures on the coarse mesh, stretched to each one's own lattice (for r²SCAN+rVV10 only to first order, by the pressure), and take r²SCAN's correction for the mesh and its force constants. Each relaxed its own gases and elements.", "search": "Between them the potentials found 10 forms and tried 106 paths. r²SCAN's runs on those that could matter numbered 12 for single points, 1 for relaxations and 5 for searches for saddles. Each new saddle that converged was followed down to its ends. Twenty random cases were searched again, harder and from another seed but with the same potentials. They gave no path that was over 0.02 eV (1%) lower. The guest may push out a host atom that stays near, but the crystal has no other defect. In a real film, grain boundaries are often much faster than the lattice.", "definitions": "A migration barrier is the highest saddle of the lowest path found on which the guest can travel without end in those directions, over its lowest form. Directions are on the conventional cell's three axes. The diffusivity is a lone interstitial's, from harmonic transition-state theory for each hop found, summed over the crystal's network of them. It counts only the guest's own vibrations, and leaves out the host's, tunnelling, recrossing, expansion, melting and changes of phase. The theory fails where a barrier is under a few kT, and an error of 0.1 eV is 0.75 decades at 400 °C. The activation energy and D₀ are those of the tangent to ln D against 1/kT. The permeability is the interstitials' steady flux times a film's thickness, with 1 bar of each named gas on one side and no guest on the other. It assumes a dilute solution, surfaces in equilibrium with the gases, and that no compound of the guest forms, so under a reactive gas it's only a coefficient, to be scaled down to the guest's real activity. A relaxation volume is the defect's swelling of the crystal at a fixed shape: the rise in the cell's pressure times its volume, over the bulk modulus for an even scaling of the perfect crystal. A free crystal's can differ much where the crystal is anisotropic or its atoms shift under pressure, and a small one even in sign. The strain energy is roughly what the even swelling would release, and hasn't been taken off.", "known_errors": "The main method was set against measurements of B, C, N or O in compounds: 1 of its activation energies was off by 8% (0.17 eV too high). That had too few cases for a verdict. Any other quantity here is unchecked. In tests, a still finer mesh moved barriers by up to 0.04 eV (3%) in eight cases, harder datasets at 600 eV by up to 0.01 eV (1%) in six, and a self-consistent density by as much in five. The fine mesh's own correction can be 0.2 eV (about 10%), so the path that the coarse one chose may not be quite the lowest. The cell's size wasn't tested. Relaxation volumes come from the coarse mesh, and were up to 12% off for five interstitials, and probably about 20% for copper's vacancy, though one doubtful test gave 50%. A hop that seemed to lie well under the highest had only one single point, which can miss its top.", "host": {"name": "Mo₃Al", "structure": "Cr₃Si type (A15)", "space_group": "Pm-3n (223)", "r²SCAN lattice constants, Å": [4.952, 4.952, 4.952], "r²SCAN bulk modulus, under a uniform stretch with no relaxation, GPa": 235, "supercell": "128 sites, about 14 Å or more from their images", "formation energy, eV per atom": {"r²SCAN": -0.26, "r²SCAN+rVV10": -0.25, "PBEsol": -0.24, "RPBE": -0.24}, "r²SCAN mean Bader charges, e": {"Mo": -0.4, "Al": 1.19}}, "traps": "In r²SCAN, the Al vacancy binds this guest by 4.42 eV. In r²SCAN, the Mo vacancy binds this guest by 3.25 eV. That vacancy isn't a plain one: with the guest a host atom takes another element's site. With vacancies in equilibrium, r²SCAN has at most about 10^-5 of the guests as interstitials at 400 °C. So a measured diffusivity would be that much lower, unless the guest moves faster with vacancies, which wasn't calculated. Such traps lower the effective diffusivity, but not the steady permeation by interstitials.", "values": {"migration barrier in all three dimensions, eV": {"static": {"r²SCAN": 0.61, "r²SCAN+rVV10": 0.6, "PBEsol": 0.58, "RPBE": 0.57}, "with zero-point energies": {"r²SCAN": 0.57, "r²SCAN+rVV10": 0.56, "PBEsol": 0.54, "RPBE": 0.53}}, "agreement": "r²SCAN, r²SCAN+rVV10, PBEsol and RPBE put the lowest static barrier from 0.57 to 0.61 eV, a spread of 7% of r²SCAN's value.", "diffusivity": {"log₁₀ D, with D in m²/s": {"100 °C": {"r²SCAN": -14.5, "r²SCAN+rVV10": -14.5, "PBEsol": -14.1, "RPBE": -14.0}, "400 °C": {"r²SCAN": -11.0, "r²SCAN+rVV10": -11.0, "PBEsol": -10.8, "RPBE": -10.7}, "800 °C": {"r²SCAN": -9.4, "r²SCAN+rVV10": -9.5, "PBEsol": -9.3, "RPBE": -9.2}}, "activation energy at 400 °C, eV": {"r²SCAN": 0.57, "r²SCAN+rVV10": 0.57, "PBEsol": 0.54, "RPBE": 0.54}, "log₁₀ D₀ at 400 °C, with D₀ in m²/s": {"r²SCAN": -6.8, "r²SCAN+rVV10": -6.8, "PBEsol": -6.8, "RPBE": -6.7}}, "log₁₀ of the permeability, in atoms m⁻¹ s⁻¹": {"under B₂H₆ and H₂": {"100 °C": {"r²SCAN": -12.6, "r²SCAN+rVV10": -12.0, "PBEsol": -11.4, "RPBE": -9.9}, "400 °C": {"r²SCAN": 5.4, "r²SCAN+rVV10": 5.7, "PBEsol": 6.1, "RPBE": 6.9}, "800 °C": {"r²SCAN": 13.8, "r²SCAN+rVV10": 14.0, "PBEsol": 14.2, "RPBE": 14.8}}}}, "the lowest form, in r²SCAN": {"form": "The guest lies 1.52 Å from the nearest site, which is one of Mo.", "guest's nearest atoms' distances, Å": {"Mo": [1.94, 1.94, 2.39, 2.39, 2.39], "Al": [2.25, 2.25]}, "guest's Bader charge, e": -1.27, "guest's Bader volume, Å³": 10.5, "quanta of the guest's vibrations, meV": [49, 55, 124], "relaxation volume, Å³": 10.6, "strain energy of the fixed cell, eV": 0.04, "atoms around the guest (x y z from it, Å)": "Mo -1.58 -0.91 -0.66; Mo 1.58 0.66 0.91; Al -1.23 1.73 0.74; Al 1.23 -0.74 -1.73; Mo 1.20 -1.92 0.74; Mo -1.20 -0.74 1.92; Mo 0.00 1.69 -1.69; Mo 1.29 3.06 0.76; Mo -1.29 -0.76 -3.06"}, "the highest saddle for travel in all three dimensions, in r²SCAN": {"on a hop in which": "the guest moves 1.25 Å", "form": "The guest lies 1.52 Å from the nearest site, which is one of Mo.", "guest's nearest atoms' distances, Å": {"Mo": [1.97, 2.06, 2.06], "Al": [2.18, 2.18]}, "guest's Bader charge, e": -1.33, "guest's Bader volume, Å³": 11.2, "quanta of the guest's vibrations across the path, meV": [52, 94], "relaxation volume, Å³": 10.3, "strain energy of the fixed cell, eV": 0.04, "atoms around the guest (x y z from it, Å)": "Mo 1.39 0.00 -1.39; Mo -0.23 1.33 1.56; Mo -1.56 -1.33 0.23; Al -1.42 1.26 -1.09; Al 1.09 -1.26 1.42; Mo 1.09 -2.47 -1.11; Mo 1.11 2.47 -1.09; Mo -1.37 -1.24 -2.30; Mo 2.30 1.24 1.37; Mo -2.69 1.25 1.44; Mo -1.44 -1.25 2.69"}, "path": {"about": "These hops can be repeated without end, with any steps between forms that differ by under 0.35 Å, which are taken to have no barrier and aren't listed. Energies here are r²SCAN's with the quicker settings, which can be 0.1 eV or more off, over form A, which is the lowest. A form with no energy wasn't fully relaxed in DFT, and its shape may be a learned potential's.", "forms": {"A": {"energy, eV": 0.0, "form": "The guest lies 1.52 Å from the nearest site, which is one of Mo.", "guest's nearest atoms' distances, Å": {"Mo": [1.94, 1.94, 2.39, 2.39, 2.39], "Al": [2.25, 2.25]}}}, "hops": [{"from": "A", "to": "A", "in which": "the guest moves 1.45 Å", "top, eV": 0.57}, {"from": "A", "to": "A", "in which": "the guest moves 1.25 Å", "top, eV": 0.63}]}, "run_times": ["a perfect crystal, relaxed in r²SCAN in VASP, 5 runs (1 to 12 atoms): 50 to 417 s each on 32 vCPUs (AMD EPYC, Intel Xeon).", "a perfect crystal, relaxed in PBEsol in VASP, 4 runs (1 to 12 atoms): 27 to 209 s each on 32 vCPUs (AMD EPYC, Intel Xeon).", "a perfect crystal, relaxed in RPBE in VASP, 4 runs (1 to 12 atoms): 27 to 324 s each on 32 vCPUs (AMD EPYC, Intel Xeon).", "a perfect crystal, relaxed in r²SCAN+rVV10 in VASP, 4 runs (1 to 12 atoms): 50 to 400 s each on 32 vCPUs (AMD EPYC, Intel Xeon).", "a reference gas, relaxed in r²SCAN in VASP, with its vibrations, 2 runs (2 to 8 atoms): 197 to 926 s each on 16 vCPUs (AMD EPYC).", "a reference gas, relaxed in PBEsol in VASP, with its vibrations, 2 runs (2 to 8 atoms): 195 to 347 s each on 16 vCPUs (AMD EPYC).", "a reference gas, relaxed in RPBE in VASP, with its vibrations, 2 runs (2 to 8 atoms): 90 to 338 s each on 16 vCPUs (AMD EPYC).", "a reference gas, relaxed in r²SCAN+rVV10 in VASP, with its vibrations, 2 runs (2 to 8 atoms): 550 to 2,376 s each on 16 vCPUs (AMD EPYC).", "single points in r²SCAN and r²SCAN+rVV10 in VASP, with Bader charges by critic2, and r²SCAN's levels on the fine mesh, 5 runs (128 to 129 atoms): 4,855 to 12,758 s each on 32 vCPUs (AMD EPYC, Intel Xeon).", "a PBEsol single point in VASP, on the coarse mesh, 5 runs (128 to 129 atoms): 1,488 to 1,859 s each on 16 vCPUs (AMD EPYC, Intel Xeon).", "a RPBE single point in VASP, on the coarse mesh, 5 runs (128 to 129 atoms): 1,434 to 1,929 s each on 16 vCPUs (AMD EPYC, Intel Xeon).", "a search for forms and paths with the learned potential PET-MAD-S 1.6, which only proposes structures (129 atoms): 2,365 s on 8 vCPUs (Intel Xeon).", "a search for forms and paths with the learned potential PET-OMat-S 1.0, which only proposes structures (129 atoms): 1,735 s on 8 vCPUs (AMD EPYC).", "the choice of the next runs, with any further paths from the learned potential PET-MAD-S 1.6, 7 runs: 2 to 383 s each on 4 vCPUs (AMD EPYC, Intel Xeon).", "a r²SCAN single point in VASP, to screen a proposed structure, 12 runs (129 atoms): 1,435 to 5,923 s each on 16 vCPUs (AMD EPYC, Intel Xeon).", "a r²SCAN relaxation in VASP, with the guest's force constants (129 atoms): 6,207 s on 32 vCPUs (AMD EPYC).", "a r²SCAN search for a saddle in VASP, with the guest's force constants and a descent to its ends, 4 runs (129 atoms): 5,508 to 13,225 s each on 32 vCPUs (AMD EPYC, Intel Xeon).", "a r²SCAN search for a saddle in VASP, from an elastic band, with the guest's force constants and a descent to its ends (129 atoms): 46,488 s on 32 vCPUs (Intel Xeon).", "PBEsol single points in VASP, with and without spin, 2 runs (129 atoms): 2,488 to 2,710 s each on 16 vCPUs (Intel Xeon)."]}